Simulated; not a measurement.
{"formula": "BiSc2RuO8", "space_group": "Cmmm", "property": "orbital make-up of the electronic states", "method": {"name": "r²SCAN, with Löwdin's projections of the states", "program": "our DFT code", "known_error": "In our tests on 61 crystals, our DFT code and VASP agreed within 0.05 eV on a centre and 1 point on a share nine times in ten, but another choice of orbitals often changes a share by 10 to 60% of itself, and typically moves a centre by 0.1 eV, or by 0.3 for an early metal's d and 0.7 for a metal's p."}, "notes": ["Our DFT code projects the states on free atoms' orbitals, made orthogonal by Löwdin's method, and our own script averages over energy, so counts and shares are approximate.", "A shell's centre is the mean energy of the middle 80% of its filled states, over all its element's atoms, and its marks are the means around their 10% and 90% points. Its count includes its share of the bonds, so a formally empty shell has one too.", "What a shell has below the lowest energy that is counted, as in the 2s bands of N, O and F, is left out, so its count can be short.", "Energies are from the valence-band top, and states are counted down to −12 eV, or −17 for Bi 6s. A shell may have gaps between its marks, so its centre is a mean and needn't be a level. Weight in a distant band can pull a mark far out, and the centre too.", "The shares of the highest filled and the lowest empty state are means over any states that are degenerate with them. Those within 0.3 eV can differ, since a flatter band nearby can outweigh that state.", "The rest of the states lies in shells that aren't named, such as most elements' outer s, or in no orbital, as between the atoms. Most metals' empty p shells aren't projected on, so their neighbours' counts and shares take in part of that weight.", "The d shell of Sc is wide enough to take in part of the neighbours' states, so its weight in the filled states can be too high.", "These states are calculated without spin–orbit coupling, which would split Bi 6p.", "The remaining notes are on the crystal's structure and ground state.", "The magnetic orders were compared without spin–orbit coupling, which is strong on Ru, and can change which is lowest.", "r²SCAN can choose the wrong magnetic order, or give one to a crystal that really has none."], "caution": "The crystal's structure or ground state is in some doubt; see the notes after the results.", "values": {"filled_shells": {"Bi 6s": {"electrons_per_atom": 1.1, "centre_eV": -9.14, "lower_mark_eV": -9.7, "upper_mark_eV": -3.2}, "Bi 6p": {"electrons_per_atom": 1.1, "centre_eV": -4.75, "lower_mark_eV": -6.0, "upper_mark_eV": -2.3}, "Sc 3d": {"electrons_per_atom": 1.1, "centre_eV": -3.33, "lower_mark_eV": -5.7, "upper_mark_eV": -1.6}, "Ru 4d": {"electrons_per_atom": 5.6, "centre_eV": -3.96, "lower_mark_eV": -6.1, "upper_mark_eV": -0.2}, "O 2p": {"electrons_per_atom": 4.9, "centre_eV": -3.0, "lower_mark_eV": -5.6, "upper_mark_eV": -1.3}}, "shares_within_0.3_eV_of_the_valence_band_top_percent": {"Ru 4d": 49, "O 2p": 43, "Sc 3d": 3, "Bi 6p": 1, "Bi 6s": 1, "the rest": 3}, "shares_within_0.3_eV_of_the_conduction_band_bottom_percent": {"O 2p": 47, "Ru 4d": 46, "Sc 3d": 5, "the rest": 2}, "shares_of_the_highest_filled_state_percent": {"O 2p": 50, "Ru 4d": 44, "Sc 3d": 2, "the rest": 3}, "shares_of_the_lowest_empty_state_percent": {"Ru 4d": 49, "O 2p": 42, "Sc 3d": 8, "the rest": 2}}, "structure": {"cell": {"a": 6.676, "b": 6.806, "c": 6.426}, "sites": [["Bi", "2a", 0, 0, 0], ["Sc", "4l", 0, 0.5, 0.2516], ["Ru", "2d", 0, 0, 0.5], ["O", "4g", 0.3123, 0, 0], ["O", "4h", 0.2811, 0, 0.5], ["O", "8n", 0, 0.1908, 0.2702]], "relaxed_in": "r²SCAN", "starting_structure": "a calculated one from the Alexandria database"}, "ground_state": {"method": "r²SCAN", "program": "our DFT code", "energy_above_hull_meV_per_atom": 37, "magnetic_order": "antiferromagnetic"}, "notes_on_the_results": {"notes": ["The remaining notes are on the crystal's structure and ground state.", "Without a U, the gap in r²SCAN of a compound with moments on an open d shell can be several times too narrow."]}, "run_times": {"this_property": ["Our DFT code, r²SCAN single point with density of states (24 atoms, 5×5×5 k-mesh, 10×10×10 k-mesh for the density of states, spin-polarised): 2.0 min on 16 vCPUs (AMD EPYC)."]}}